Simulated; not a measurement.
{"formula": "HfCoB4", "space_group": "Pbam", "property": "relaxed structure and formation energy", "method": {"name": "r²SCAN", "program": "dft", "known_error": "On alloys and other crystals with few anions or none in our tests, it missed measured formation enthalpies by 0.05 eV per atom and volumes by 1.5% on average. Its competing phases and elements may have used any of our builds. Put on one zero, their energies agreed within 0.13 meV per atom in nine of ten, but about one magnetic run in fifty ended in another state."}, "notes": ["A learned potential took the relaxation's first steps, and DFT finished it. No distortion of lower symmetry was looked for, except any that an order of spins or orbitals brings, so the crystal may be unstable against one.", "The values with spin–orbit coupling rest on a further run, with no atom moved. All the others leave it out.", "The hull is built from a list of measured and predicted phases of these elements, in the same method. Most of those were relaxed by a learned potential and then loosely by DFT, which in a few left the potential's cell as it was.", "In our tests the cohesive energies of 22 transition metals missed by 0.4 eV per atom on average, and a compound carries its elements' errors in proportion.", "The states at the Fermi level are averaged over about 0.1 eV.", "A label such as B1 counts that element's sites, in the structure's order.", "The formation energy is relative to hcp Hf, ferromagnetic fcc Co (lower in r²SCAN than its usual form) and α-rhombohedral B.", "Our list of phases has no other structure of this formula, so none was compared.", "r²SCAN puts the magnetic metals Cr, Fe and Co too low in energy beside many of their compounds, so one that has been made can seem unstable, most of all where that element is among its competing phases. In our tests, the formation energies of CoSb, Co₂P, Zr₂Co, HfCo₂, FeGe, FeSi and Cr₃Si lay about 0.1 to 0.2 eV per atom above measured ones, but those of Pt's alloys with Cr or Fe (CrPt₃, FePt, FePt₃ and Fe₃Pt) lay about as far below."], "structure": {"cell": {"a": 5.747, "b": 11.158, "c": 3.201}, "sites": [["Hf", "4g", 0.1287, 0.151, 0], ["Co", "4g", 0.1375, 0.4105, 0], ["B", "4h", 0.0227, 0.6934, 0.5], ["B", "4h", 0.1142, 0.5475, 0.5], ["B", "4h", 0.1329, 0.9671, 0.5], ["B", "4h", 0.2101, 0.8129, 0.5]], "relaxed_in": "r²SCAN", "before_relaxation": {"source": "a calculated one from the Open Quantum Materials Database", "space_group": "Pbam", "cell": {"a": 5.755, "b": 11.177, "c": 3.223}, "sites": [["Hf", "4g", 0.1282, 0.1509, 0], ["Co", "4g", 0.137, 0.4102, 0], ["B", "4h", 0.0228, 0.6936, 0.5], ["B", "4h", 0.1147, 0.5476, 0.5], ["B", "4h", 0.1328, 0.9669, 0.5], ["B", "4h", 0.2103, 0.8129, 0.5]]}}, "values": {"formation_energy_eV_per_atom": -0.611, "energy_above_hull_meV_per_atom": 20, "cohesive_energy_eV_per_atom": 6.59, "band_gap_eV": 0.0, "states_at_fermi_level_per_eV_per_atom": 0.3, "unenhanced_sommerfeld_coefficient_mJ_per_K2_per_mol_of_atoms": 0.71, "density_g_per_cm3": 9.08, "volume_Å3_per_atom": 8.55, "magnetic_order": "none", "formation_energy_with_spin_orbit_eV_per_atom": -0.609, "band_gap_with_spin_orbit_eV": 0.0, "states_at_fermi_level_with_spin_orbit_per_eV_per_atom": 0.3, "dimensions_of_bonding": 3, "is_polar": false, "nearest_neighbours_Å": {"B–B": 1.69, "Co–B": 2.12, "Hf–B": 2.47}, "neighbours": {"Hf": "14 B at 2.47 to 2.61 Å, 4 Co (2 at 2.90 and 2 at 3.00 Å) and 5 Hf (2 at 3.20, 2 at 3.62 and 1 at 3.68 Å)", "Co": "10 B at 2.12 to 2.22 Å, 1 Co at 2.55 Å and 4 Hf (2 at 2.90 and 2 at 3.00 Å)", "B1": "3 B (2 at 1.71 and 1 at 1.80 Å), 2 Co at 2.18 Å and 4 Hf (2 at 2.52 and 2 at 2.61 Å)", "B2": "3 B (1 at 1.69 and 2 at 1.71 Å), 4 Co (2 at 2.21 and 2 at 2.22 Å) and 2 Hf at 2.47 Å", "B3": "3 B (1 at 1.69, 1 at 1.71 and 1 at 1.78 Å), 2 Co at 2.17 Å and 4 Hf (2 at 2.56 and 2 at 2.60 Å)", "B4": "3 B (1 at 1.71, 1 at 1.78 and 1 at 1.80 Å), 2 Co at 2.12 Å and 4 Hf (2 at 2.55 and 2 at 2.58 Å)"}, "lowest_mixture_of_other_formulas": [{"formula": "HfB2", "space_group": "P6/mmm", "share_of_atoms": 0.5, "formation_energy_eV_per_atom": -1.07, "structure_is_from": "the Materials Project"}, {"formula": "CoB", "space_group": "Pnma", "share_of_atoms": 0.333, "formation_energy_eV_per_atom": -0.287, "structure_is_from": "the Materials Project"}, {"formula": "B", "share_of_atoms": 0.167}], "energy_above_that_mixture_meV_per_atom": 20}, "notes_on_the_results": {"notes": ["The relaxed crystal is itself among the listed phases, one from OQMD.", "No lower state came from starting with parallel or opposed spins."]}, "run_times": {"relaxation_and_ground_state": ["The learned potential PET-OMat, first guess at the structure, which DFT may not use (24 atoms): 9 s on 4 vCPUs (Intel Xeon).", "r²SCAN single point, 2 runs (24 atoms): 13 s (144 k-points, light settings) and 20 s (40 k-points, spin-polarised) on 4 vCPUs (AMD EPYC).", "r²SCAN single point, 9 runs: from 9 s (24 atoms, 144 k-points, spin-polarised, light settings) to 52 s (48 atoms, 72 k-points, spin-polarised, light settings) on 16 vCPUs, summing to 3.7 min.", "r²SCAN relaxation (24 atoms, 180 k-points, 5 steps): 8 s on 16 vCPUs (AMD EPYC).", "r²SCAN single point with band energies (24 atoms, 216 k-points, bands at 203 k-points): 22 s on 16 vCPUs (Intel Xeon).", "r²SCAN single point with density of states (24 atoms, 135 k-points, 1,080-point k-mesh for the density of states): 19 s on 16 vCPUs (Intel Xeon).", "r²SCAN+SOC single point with density of states (24 atoms, 135 k-points, 1,080-point k-mesh for the density of states): 1.8 min on 16 vCPUs (Intel Xeon).", "Together these used 1.7 vCPU-hours."]}}